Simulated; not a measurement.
{"formula": "InAs", "space_group": "F-43m", "property": "point defect", "of": {"defect": "Ge on In's site"}, "method": {"name": "DD-RSH-CAM supercell at one k-point, with the atoms relaxed from where r²SCAN+rVV10 left them after a search in PBEsol, and corrected for its size, with r²SCAN+rVV10's changes of energy in a larger supercell of 128 atoms", "program": "VASP 6.6.1, with our DFT code for the band gap and the permittivities, and pydefect 0.10.1 for the correction", "known_error": "Seventeen donors' levels were 0.19 eV from measured ones on average, but the six deeper than 0.1 eV were 0.4 off and the worst 1.7; those tests had no larger supercell and no relaxation in the hybrid. This method failed a later check on impurities in Ge, which was that check's only host with a gap under 1 eV. It missed 3 of 7 measured levels, and we allowed at most a fifth. With each missed one put at a band edge, it was off by 30% of the gap on average, and a guess of mid-gap by 38%. That leaves out 23 more, which it hadn't settled or hadn't been run for."}, "notes": ["Those differ slightly, which adds to the error of any difference between the runs, and can by itself fail a check.", "Charges from +1 to −1 were calculated, in a supercell of 54 atoms whose images lie 12.9 Å apart. There, at one mean-value k-point, away from Γ, VASP relaxed nine defect structures with PBEsol, and then, with r²SCAN+rVV10, the best at each charge that the defect held. A relaxation stops, often at its first step in the second functional, once it is predicted to gain under 4 meV more in the first or 8 meV in the second, and that gain is counted. One that runs out of steps may have up to 50 meV left. The size correction (after Kumagai and Oba) uses a static permittivity of 14.9, from our DFT code's perturbation theory with r²SCAN. That functional gives this crystal a direct gap of only 0.15 eV, so the permittivity is a rough one, from a coarse k-mesh that avoids the points of high symmetry.", "A shallow level's depth isn't the hybrid's own, since the model takes its mass and permittivity from the study in r²SCAN."], "caution": "Some of these results are doubtful; see the notes after them.", "values": {"host_band_gap_eV": 0.47, "stable_charges": [1, 0], "transition_levels": [{"charges": "+1/0", "above_valence_band_eV": 0.47, "below_conduction_band_eV": 0.0, "kind": "shallow donor"}]}, "structure": {"cell": {"a": 6.082}, "sites": [["In", "4a", 0, 0, 0], ["As", "4c", 0.25, 0.25, 0.25]], "relaxed_in": "r²SCAN+rVV10", "starting_structure": "a measured one from the Crystallography Open Database"}, "ground_state": {"method": "r²SCAN+rVV10", "program": "our DFT code", "energy_above_hull_meV_per_atom": 0, "magnetic_order": "none"}, "notes_on_the_results": {"notes": ["VASP then relaxed the perfect cell and three of the defect's structures in DD-RSH-CAM, on the same lattice but without dispersion forces. The perfect cell's atoms hardly moved. The valence-band top is the perfect cell's highest level, moved by r²SCAN's step from its k-point to the true top, and the gap of 0.5 eV is DD-RSH-CAM's by our DFT code. DD-RSH-CAM's share of exact exchange falls from 100% at short range to 7% at long range, which is the inverse of the crystal's electronic permittivity, and is half way between at 0.4 Å.", "With r²SCAN+rVV10, VASP also relaxed the states that are stable or nearly so in a larger supercell, of 128 atoms whose images lie 17.2 Å apart, and corrected them likewise. That changed their energies by −0.06 eV at +1. DD-RSH-CAM wasn't run in that cell, and its energies at those charges are given the same changes.", "As the Fermi level rises through the gap, the defect's charge goes from +1 to 0. (+1/0) is shallow: no deeper state of its electron was found, and a hydrogen-like model with a calculated band mass of 0.046 free-electron masses binds it by under 0.01 eV. No negative state was found to be stable in the gap.", "Counting from the valence-band top, the study from r²SCAN+rVV10's energies, in HSE06's gap of 0.4 eV, has (+1/0) shallow, under 0.01 eV from the conduction-band bottom by a hydrogen-like model.", "At a charge of +1, it has 4 As at 2.48 Å, where In had 4 As at 2.63 Å.", "The defect's own relaxation in DD-RSH-CAM gained 0.01 eV at +1, 0.00 eV at 0 and 0.00 eV at −1.", "With so narrow a gap in r²SCAN the bands are far from parabolic, so the band mass is rough, and so is a shallow level's depth. Only the nearest neighbours are listed, so longer bonds may be left out.", "The functionals r²SCAN+rVV10, HSE06 and DD-RSH-CAM agree that this defect can turn positive (a donor level), and that it is stable at a charge of +1 and 0. A level counts here however deep it is, and needn't dope the crystal. The one level that can be compared is (+1/0): r²SCAN+rVV10, HSE06 and DD-RSH-CAM make it shallow by the same hydrogen-like model, and differ by 2% of the gap. These results aren't independent: each hybrid starts from r²SCAN+rVV10's structures and spins and tries no other charge, and r²SCAN+rVV10 takes HSE06's band edges.", "Across a series of dopants on In's site in this crystal, r²SCAN+rVV10 and HSE06 only partly agree on the trend of the levels that both give as values. Among 14 dopants, 27 pairs of those levels have the same charges and lie at least 5% of the gap apart in some functional, and both put 20 of these pairs in the same order. That leaves out any level that one of them doesn't settle, on which they may agree less. On whether a dopant can turn positive, negative, both or neither anywhere in the gap, they agree for 20 of the 21 whose stable charges both give. DD-RSH-CAM has too few of those levels to be compared.", "The remaining notes are on the crystal's structure and ground state.", "In r²SCAN+rVV10, a gap as narrow as this crystal's is often half the real one, or less."]}, "run_times": {"this_property": ["Our DFT code, r²SCAN DFPT permittivity and Born charges with their ground state (2 atoms, 9×9×9 k-mesh, 14×14×14 k-mesh for the density and further k-points of its own for the field's response): 18 s on 4 vCPUs (Intel Xeon).", "Our DFT code, RPA@r²SCAN dielectric matrix at one q-point with its ground state (2 atoms, 2×2×2 k-mesh, 505 empty bands, 150 eV screening cutoff): 3 s on 4 vCPUs (Intel Xeon).", "Our DFT code, DD-RSH-CAM single point (2 atoms, 7×7×7 k-mesh): 9 s on 16 vCPUs (Intel Xeon).", "Our DFT code, DD-RSH-CAM's screened stand-in single point with band energies, 2 runs (2 atoms, 7×7×7 k-mesh): 13 s (bands at 1 k-point) and 17 s (bands at 2 k-points) on 16 vCPUs (Intel Xeon).", "Our DFT code, r²SCAN single point, 2 runs (2 atoms): 2 s (6×6×6 k-mesh) and 6 s (9×9×9 k-mesh) on 4 vCPUs (AMD EPYC 9R45).", "Our DFT code, r²SCAN single point with band energies, 4 runs (2 atoms, 7×7×7 k-mesh): from 3 s (bands at 2 k-points) to 5 s (bands at 4 k-points) on 4 vCPUs, summing to 16 s.", "Our DFT code, HSE06 single point with band energies, 2 runs (2 atoms, 7×7×7 k-mesh): 5 s (bands at 1 k-point) and 17 s (bands at 2 k-points) on 16 vCPUs (AMD EPYC).", "Our DFT code, r²SCAN DFPT permittivity and Born charges with their ground state (2 atoms, 5×5×5 k-mesh): 16 s on 4 vCPUs (Intel Xeon Platinum 8488C).", "Our DFT code, r²SCAN DFPT Γ-point phonons with their ground state (2 atoms, 5×5×5 k-mesh): 31 s on 4 vCPUs (Intel Xeon Platinum 8259CL).", "pydefect, finite-size charge corrections, 14 runs: 2 to 4 s each on 4 vCPUs (AMD EPYC), summing to 36 s.", "Its runs, timed or not, include those on the perfect crystal, and the semilocal search for the defect's structures."]}}